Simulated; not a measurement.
{"reaction": "GeMe3(O2CH) → GeHMe3 + CO2", "what": "β-Hydride elimination from O2CH in (formato)trimethylgermane, in the gas", "ligands": {"Me": "methyl", "O2CH": "formato"}, "about": "Each species is calculated as one uncharged molecule in vacuum, in its lowest form found, whatever its form in a real solid, liquid or vapour. Molecules are chosen to fill series, and some have never been made.", "series": ["β-Hydride elimination from O2CH in MMe3(O2CH), in the gas", "β-Hydride elimination from X in GeMe3X, in the gas"], "method": {"program": "The DFT code, in Gaussian basis sets, with all electrons and scalar relativity (X2C).", "structures": "Shapes, conformers and spins were searched with the learned potential OrbMol-v2. The lowest few of each spin were then relaxed in PBE0-D3(BJ), which also gave the harmonic vibrations. That used x2c-TZVPPall on C and H, and the energies' basis on other atoms.", "energies": "Single points on those structures, each with a search for lower electronic states, in x2c-TZVPPall (quadruple zeta from K on) with added diffuse functions, and with no counterpoise correction. Open shells are unrestricted, and so is a singlet where that lowers it. Each species has the spin that is lowest in ωB97M-V, which is the main method. ωB97M(2) is a double hybrid.", "CCSD(T)": "On restricted Hartree–Fock orbitals, in x2c-TZVPPall, plus MP2's change on going to x2c-QZVPPall with added diffuse functions. Hf to Hg instead have cc-pwCVTZ-PP and cc-pwCVQZ-PP, with core potentials. The valence is correlated, with any shells just under it, and the rest is frozen. It isn't extrapolated to a complete basis.", "thermal_terms": "An ideal gas at 1 bar, of rigid rotors with PBE0-D3(BJ)'s unscaled harmonic vibrations. The entropy of modes under about 100 cm⁻¹ is damped by Grimme's formula. Only one conformer counts, so entropies and free energies of floppy molecules are rough. All the methods share these terms, and the spin–orbit shift.", "charges_and_bond_orders": "Intrinsic charges and spin populations come from the DFT code's own form of intrinsic atomic orbitals, and bond orders are Wiberg–Mayer indices in similar orbitals.", "spin_orbit_coupling": "Only degenerate radicals' first-order lowering is counted, from their PBE0 orbitals, or for a free atom from the DFT code's built-in PBE atom."}, "check_against_measurements": "This kind of step is unchecked, as the check had no such case. On 16 measured enthalpies of reductive elimination (of H2, CH4, SiH4 or a halogen, mostly from groups 13 and 14), ωB97M-V is off by a mean of 11 kJ/mol (3.7%), and passes the marks that were set beforehand.", "check_of_the_search": "Of 139 random reactions that were searched again, with 2.5 times the effort and other random starts, 0 of 263 species and 2 of 32 saddles came out over 4 kJ/mol lower. The largest fall in a barrier was 41 kJ/mol (13%). The reaction enthalpies moved by a mean of 0.1 kJ/mol (0.04%). That leaves out 1 whose repeat hadn't ended.", "products_less_reactants": {"enthalpy_at_298_K_kJ_per_mol": {"ωB97M-V": 44.6, "PBE0-D3(BJ)": 42.3, "r²SCAN-D4": 38.0, "ωB97M(2)": 39.1, "CCSD(T)": 40.8}, "agreement": "The 5 values agree on its sign. They span 7 kJ/mol, or 15% of ωB97M-V's.", "its_parts_kJ_per_mol": {"ωB97M-V electronic energy": 56.1, "spin–orbit shift": 0.0, "PBE0-D3(BJ) zero-point energy": -12.3, "heating to 298 K": 0.8}, "PBE0-D3(BJ)_entropy_at_298_K_J_per_mol_K": 135, "ωB97M-V_Gibbs_energy_at_1_bar_kJ_per_mol": {"298 K": 4, "500 K": -24, "700 K": -53}, "D3(BJ)_dispersion's_part_of_PBE0's_value_kJ_per_mol": 9.1}, "barrier": {"path": "One step, in the reactant's spin, in which a hydrogen moves from the ligand's β carbon to the centre, through a four-membered ring. No other mechanism was searched, and one may be faster.", "search": "It's the lowest found in 16 tries with the learned potential OrbMol-v2, refined in PBE0-D3(BJ). Only the potential's own saddle, which lies close by, was followed downhill to both sides.", "check_against_measurements": "This reaction counts as unchecked, as the check had too few cases like it. A check on 9 measured activation energies (of β-hydride elimination from alkyls of B, Al and Ga, and of the decay of SiH4, Si2H6 and GeH4) missed its marks, as only 5 gave a saddle in PBE0. With ωB97M-V added for such saddles, 9 of the same cases give one, and ωB97M-V is off by a mean of 10 kJ/mol (6.3%), and most on Si2H6, whose saddle lies under its products. Its changes between like molecules are 83% off, and too few are clear for a verdict.", "from_the_separate_reactants_to_the_saddle_without_tunnelling": {"enthalpy_at_298_K_kJ_per_mol": {"ωB97M-V": 201.9, "PBE0-D3(BJ)": 186.1, "r²SCAN-D4": 176.8, "ωB97M(2)": 203.9, "CCSD(T)": 206.7}, "agreement": "The 5 values agree on its sign. They span 30 kJ/mol, or 15% of ωB97M-V's.", "its_parts_kJ_per_mol": {"ωB97M-V electronic energy": 213.4, "spin–orbit shift": 0.0, "PBE0-D3(BJ) zero-point energy": -10.8, "heating to 298 K": -0.7}, "PBE0-D3(BJ)_entropy_at_298_K_J_per_mol_K": -4, "ωB97M-V_Gibbs_energy_at_1_bar_kJ_per_mol": {"298 K": 203, "500 K": 204, "700 K": 205}, "D3(BJ)_dispersion's_part_of_PBE0's_value_kJ_per_mol": -0.2}, "saddle_in_PBE0-D3(BJ)": {"imaginary_wavenumber_cm⁻¹": 426, "breaking": [{"bond": "C–H", "length_Å": 1.271, "order": 0.56}, {"bond": "Ge–O", "length_Å": 2.33, "order": 0.17}], "forming": [{"bond": "Ge–H", "length_Å": 1.842, "order": 0.27}], "moving_hydrogen's_intrinsic_charge_e": -0.04, "centre's_intrinsic_charge_e": 1.13, "atoms_Å": "Ge 0.000 0.000 0.000; C 0.199 -1.412 1.342; H 0.017 -2.376 0.858; H 1.206 -1.413 1.757; H -0.522 -1.284 2.149; C 1.417 -0.105 -1.303; H 2.356 0.211 -0.849; H 1.194 0.547 -2.144; H 1.521 -1.139 -1.636; C -1.838 0.138 -0.565; H -2.437 0.567 0.239; H -1.908 0.780 -1.439; H -2.219 -0.860 -0.790; O 0.106 2.309 -0.292; C 0.381 2.334 0.913; O 0.635 3.115 1.776; H 0.399 1.152 1.381"}}, "rates": {"method": "Transition-state theory for this one path, with no tunnelling or recrossing. It's capped where the step or its reverse would outrun the collisions of hard spheres 5 Å across. It's the forward rate alone, in the high-pressure limit, so a small molecule at a reactor's pressure can be far slower, and a surface far faster. The rates aren't checked against measurements, and an error of 10 kJ/mol changes one 8-fold at 300 °C. The methods share their entropies, whose error can be tenfold too, and isn't in the spread.", "200 °C": {"log10_of_the_rate_per_s": {"ωB97M-V": -9.5, "PBE0-D3(BJ)": -7.7, "r²SCAN-D4": -6.7, "ωB97M(2)": -9.7, "CCSD(T)": -10.0}, "spread_across_methods_in_powers_of_ten": 3.3, "in_ωB97M-V": {"set_by": "the saddle", "ΔH_kJ_per_mol": 201, "log10_of_the_prefactor_of_exp(−ΔH/RT)_per_s": 12.7}}, "300 °C": {"log10_of_the_rate_per_s": {"ωB97M-V": -5.5, "PBE0-D3(BJ)": -4.1, "r²SCAN-D4": -3.2, "ωB97M(2)": -5.7, "CCSD(T)": -6.0}, "spread_across_methods_in_powers_of_ten": 2.7, "in_ωB97M-V": {"set_by": "the saddle", "ΔH_kJ_per_mol": 201, "log10_of_the_prefactor_of_exp(−ΔH/RT)_per_s": 12.8}}, "400 °C": {"log10_of_the_rate_per_s": {"ωB97M-V": -2.7, "PBE0-D3(BJ)": -1.5, "r²SCAN-D4": -0.8, "ωB97M(2)": -2.9, "CCSD(T)": -3.1}, "spread_across_methods_in_powers_of_ten": 2.3, "in_ωB97M-V": {"set_by": "the saddle", "ΔH_kJ_per_mol": 200, "log10_of_the_prefactor_of_exp(−ΔH/RT)_per_s": 12.8}}}, "species": [{"species": "GeMe3(O2CH)", "name": "(formato)trimethylgermane", "formula": "C4H10GeO2", "spin": "singlet", "starts_relaxed": {"by the learned potential": 32, "by DFT, until clearly higher": 2}, "in_PBE0-D3(BJ)": {"bonds_to_the_centre": [{"ligand": "Me", "count": 3, "distances_Å": {"Ge–C": 1.933}, "bond_order": 0.92, "relaxed_force_constant_N_per_m": 271, "ligand's_intrinsic_charge_e": -0.22}, {"ligand": "O2CH", "count": 1, "binds": "by 1 of its 2 possible donor atoms", "distances_Å": {"Ge–O": [1.858, 2.957]}, "sum_of_those_bonds'_orders": 0.66, "relaxed_force_constant_N_per_m": 250, "ligand's_intrinsic_charge_e": -0.52}], "angles_degrees": {"C–Ge–C": [113, 115], "C–Ge–O": [100, 107]}, "centre's_charge_e": {"intrinsic": 1.2, "Bader": 1.79}, "dipole_moment_D": 2.56, "highest_filled_level_eV": -7.89, "orbital_gap_eV": 7.56, "zero_point_energy_kJ_per_mol": 352.2, "entropy_at_298_K_J_per_mol_K": 426, "strongest_harmonic_infrared_bands_[cm⁻¹,km/mol]": [[854, 81], [1261, 120], [1277, 276], [1777, 331], [3016, 86]], "atoms_Å": "Ge 0.000 0.000 0.000; C 0.215 -1.107 1.570; H 0.006 -2.148 1.318; H 1.234 -1.022 1.943; H -0.481 -0.792 2.348; C 1.337 -0.267 -1.371; H 2.331 -0.191 -0.935; H 1.227 0.487 -2.151; H 1.212 -1.253 -1.821; C -1.807 -0.015 -0.693; H -2.515 0.246 0.094; H -1.905 0.705 -1.506; H -2.056 -1.007 -1.072; O 2.213 1.492 1.272; C 1.234 2.172 1.092; O 0.110 1.772 0.549; H 1.188 3.235 1.377"}}, {"species": "GeHMe3", "name": "trimethylgermane", "formula": "C3H10Ge", "spin": "singlet", "starts_relaxed": {"by the learned potential": 16, "by DFT, until clearly higher": 1}, "in_PBE0-D3(BJ)": {"bonds_to_the_centre": [{"ligand": "H", "count": 1, "distances_Å": {"Ge–H": 1.539}, "bond_order": 0.93, "relaxed_force_constant_N_per_m": 255, "ligand's_intrinsic_charge_e": -0.12}, {"ligand": "Me", "count": 3, "distances_Å": {"Ge–C": 1.95}, "bond_order": 0.93, "relaxed_force_constant_N_per_m": 259, "ligand's_intrinsic_charge_e": -0.25}], "angles_degrees": {"C–Ge–C": [110], "C–Ge–H": [109]}, "centre's_charge_e": {"intrinsic": 0.86, "Bader": 1.55}, "dipole_moment_D": 0.51, "highest_filled_level_eV": -8.25, "orbital_gap_eV": 8.06, "zero_point_energy_kJ_per_mol": 308.7, "entropy_at_298_K_J_per_mol_K": 348, "strongest_harmonic_infrared_bands_[cm⁻¹,km/mol]": [[601, 93], [845, 185], [863, 59], [2094, 179], [3147, 56]], "atoms_Å": "Ge 0.000 0.000 0.000; H 0.802 0.991 -0.862; C -1.352 0.980 1.007; H -0.884 1.719 1.659; H -1.932 0.293 1.624; H -2.035 1.498 0.332; C -0.859 -1.306 -1.164; H -1.434 -2.017 -0.569; H -0.113 -1.858 -1.738; H -1.536 -0.812 -1.862; C 1.216 -0.905 1.227; H 0.664 -1.613 1.847; H 1.983 -1.451 0.678; H 1.708 -0.184 1.881"}}, {"species": "CO2", "name": "carbon dioxide", "formula": "CO2", "smiles": "O=C=O", "spin": "singlet"}], "run_times": ["search over shapes, conformers and spins, with the learned potential OrbMol-v2, 3 runs (3 to 17 atoms): 7 to 211 s each on 4 vCPUs (AMD EPYC).", "PBE0-D3(BJ) relaxations and vibrations, in the DFT code (17 atoms): 214 s on 8 vCPUs (Intel Xeon).", "single points in four functionals, with PBE0's charges and bond orders, in the DFT code, 2 runs (17 atoms): 77 to 85 s each on 8 vCPUs (AMD EPYC).", "PBE0-D3(BJ) relaxations and vibrations, in the DFT code, 2 runs (3 to 14 atoms): 24 to 91 s each on 4 vCPUs (AMD EPYC).", "single points in four functionals, with PBE0's charges and bond orders, in the DFT code, 2 runs (3 to 14 atoms): 18 to 69 s each on 4 vCPUs (AMD EPYC).", "CCSD(T) in a triple-zeta basis, and MP2 in a quadruple-zeta one, in the DFT code, 3 runs (14 to 17 atoms): 48 to 261 s each on 16 vCPUs (AMD EPYC).", "CCSD(T) in a triple-zeta basis, and MP2 in a quadruple-zeta one, in the DFT code (3 atoms): 6 s on 4 vCPUs (AMD EPYC).", "search for the saddle point, with the learned potential OrbMol-v2 (17 atoms): 230 s on 4 vCPUs (AMD EPYC).", "PBE0-D3(BJ) saddle search and vibrations, in the DFT code (17 atoms): 113 s on 8 vCPUs (AMD EPYC)."]}